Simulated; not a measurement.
{"formula": "PBr3", "space_group": "Pnma", "property": "orbital make-up of the electronic states", "method": {"name": "r²SCAN+rVV10, with Löwdin's projections of the states", "program": "our DFT code", "known_error": "In our tests on 61 crystals, our DFT code and VASP agreed within 0.05 eV on a centre and 1 point on a share nine times in ten, but another choice of orbitals often changes a share by 10 to 60% of itself, and typically moves a centre by 0.1 eV, or by 0.3 for an early metal's d and 0.7 for a metal's p."}, "notes": ["Our DFT code projects the states on free atoms' orbitals, made orthogonal by Löwdin's method, and our own script averages over energy, so counts and shares are approximate.", "A shell's centre is the mean energy of the middle 80% of its filled states, over all its element's atoms, and its marks are the means around their 10% and 90% points. Its count includes its share of the bonds, so a formally empty shell has one too.", "Energies are from the valence-band top, and states are counted down to −17 eV. A shell may have gaps between its marks, so its centre is a mean and needn't be a level. Weight in a distant band can pull a mark far out, and the centre too.", "The shares of the highest filled and the lowest empty state are means over any states that are degenerate with them. Those within 0.3 eV can differ, since a flatter band nearby can outweigh that state.", "The rest of the states lies in shells that aren't named, such as most elements' outer s, or in no orbital, as between the atoms.", "These states are calculated without spin–orbit coupling, which would split Br 4p.", "The remaining notes are on the crystal's structure and ground state.", "In a crystal of molecules, the gap in r²SCAN+rVV10 was typically 35 to 45% narrower than by G₀W₀ in our tests."], "values": {"filled_shells": {"P 3p": {"electrons_per_atom": 2.7, "centre_eV": null, "lower_mark_eV": null, "upper_mark_eV": -0.7}, "Br 4p": {"electrons_per_atom": 5.2, "centre_eV": -2.06, "lower_mark_eV": -5.0, "upper_mark_eV": -0.5}}, "shares_within_0.3_eV_of_the_valence_band_top_percent": {"Br 4p": 67, "P 3p": 18, "the rest": 15}, "shares_within_0.3_eV_of_the_conduction_band_bottom_percent": {"P 3p": 42, "Br 4p": 40, "the rest": 18}, "shares_of_the_highest_filled_state_percent": {"Br 4p": 65, "P 3p": 19, "the rest": 16}, "shares_of_the_lowest_empty_state_percent": {"P 3p": 41, "Br 4p": 40, "the rest": 19}}, "structure": {"cell": {"a": 7.855, "b": 9.977, "c": 6.446}, "sites": [["P", "4c", 0.0312, 0.25, 0.0292], ["Br", "4c", 0.0946, 0.25, 0.6894], ["Br", "8d", 0.1891, 0.0788, 0.1461]], "relaxed_in": "r²SCAN+rVV10", "starting_structure": "a calculated one from the Materials Project"}, "ground_state": {"method": "r²SCAN+rVV10", "program": "our DFT code", "energy_above_hull_meV_per_atom": 0, "magnetic_order": "none"}, "notes_on_the_results": {"notes": ["Part of P 3p lies far down, among the s bands, which pull its lower mark down to −13.2 eV, and can pull its centre too, which comes out at −4.48 eV, so neither is given as a value."]}, "run_times": {"this_property": ["Our DFT code, r²SCAN+rVV10 single point with density of states (16 atoms, 48 k-points, 378-point k-mesh for the density of states): 32 s on 16 vCPUs (AMD EPYC)."]}}